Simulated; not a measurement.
{"formula": "Pd", "space_group": "Fm-3m", "property": "surface energy and work function", "of": {"face": "(1 0 0)", "termination": "Pd, with Pd at 1.96 Å beneath it as cut"}, "method": {"name": "r²SCAN on a slab", "program": "dft", "known_error": "In our r²SCAN tests on four faces of Fe and Ni, work functions were 0.25 to 1.0 eV too low, and Fe's mean surface energy matched measurement; other magnets' are untested."}, "notes": ["The slab was started in the crystal's magnetic order, and no other was tried at the face.", "The surface stress is rough: in our test on one face of a metal, it went from 0.8 to 1.9 N/m with the mesh and the thickness.", "The moments are sizes, for each element's outermost atoms, however deep those lie. Each is within a sphere whose radius is about 0.4 of its atom's shortest bond, so a change in that bond at the face changes the value by that alone.", "The cut breaks 52.3 Pd–Pd (2.77 Å) bonds per nm², for the two new faces together.", "The slab is bare and stoichiometric. A learned potential (PET-OMat) chose its cut and starting positions, from which r²SCAN relaxed it. A reconstruction may have been missed, and no other thickness was tried."], "caution": "The crystal's structure or ground state is in some doubt; see the notes after the results.", "structure": {"cell": {"a": 3.912}, "sites": [["Pd", "4a", 0, 0, 0]], "relaxed_in": "r²SCAN", "starting_structure": "a measured one from the Crystallography Open Database", "slab": {"atoms": 8, "thickness_A": 15.6, "surface_cell": {"a": 2.77, "b": 2.77, "gamma": 90.0}}}, "values": {"surface_energy_J_per_m2": 1.75, "work_function_eV": 5.05, "tensile_surface_stress_averaged_over_directions_N_per_m": 2.1, "outer_atoms_move_out_from_slab_middle_A": {"Pd": -0.04}, "moment_within_spheres_of_topmost_atoms_μB": {"Pd": 0.32}, "their_moment_within_spheres_in_the_crystal_μB": {"Pd": 0.44}}, "measured": ["The measured work function is 5.33 eV, on a polycrystal (quoted by Tran et al., arXiv:1902.07811, 2019).", "The measured work function is 5.48 ± 0.23 eV, on the (100) face (quoted by Patra et al., arXiv:1702.08515, 2017).", "The measured work function is 5.07 ± 0.2 eV, on the (110) face (quoted by Patra et al., arXiv:1702.08515, 2017).", "The measured work function is 5.67 ± 0.12 eV, on the (111) face (quoted by Patra et al., arXiv:1702.08515, 2017).", "A measured value depends on the face, and on how clean and flat the surface was.", "Measured on Pd (fcc, Fm-3m): mean surface energy 2.1 J/m².", "Measured: work function 5.3 eV ((100) face, experiment quoted from Gay and co-workers).", "Measured: work function 5.48 eV ((100) face, from a review of measurements)."], "ground_state": {"method": "r²SCAN", "program": "dft", "energy_above_hull_meV_per_atom": 0, "magnetic_order": "ferromagnetic"}, "notes_on_the_results": {"notes": ["The remaining notes are on the crystal's structure and ground state.", "Learned potentials relaxed some other structures of this formula and put them higher, and DFT didn't calculate them, so one may still be lower.", "DFT often gives a metal weak moments that the real one lacks, so this one's may not be real."]}, "run_times": {"this_property": ["The learned potential PET-OMat, screening and relaxations of candidate slabs, 3 runs (at most 96 atoms): from 17 s to 27 s (both of those: 1 face) on 16 vCPUs (AMD EPYC), summing to 71 s.", "r²SCAN relaxation in a fixed cell, 4 runs (spin-polarised, cell with vacuum): from 15 s (7 atoms, 196 k-points, 2 steps) to 4.7 min (22 atoms, 70 k-points, 3 steps) on 16 vCPUs (Intel Xeon), summing to 7.7 min.", "r²SCAN single point, 5 runs (spin-polarised): from 65 s (7 atoms, 400 k-points, cell with vacuum) to 3.3 min (1 atom, 13,160 k-points) on 4 vCPUs, summing to 10 min.", "r²SCAN single point, 3 runs (spin-polarised): from 94 s (11 atoms, 280 k-points, cell with vacuum) to 4.9 min (22 atoms, 140 k-points, cell with vacuum) on 16 vCPUs, summing to 8.3 min.", "Together these used 5.2 vCPU-hours.", "These runs were for 4 cuts of its faces together."]}}